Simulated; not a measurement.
{"formula": "Sc2IrGa3", "space_group": "Fmmm", "property": "relaxed structure and formation energy", "method": {"name": "r²SCAN", "program": "dft", "known_error": "On alloys and other crystals with few anions or none in our tests, it missed measured formation enthalpies by 0.05 eV per atom and volumes by 1.5% on average. Its competing phases and elements may have used any of our builds. Put on one zero, their energies agreed within 0.13 meV per atom in nine of ten, but about one magnetic run in fifty ended in another state."}, "notes": ["A learned potential took the relaxation's first steps, and DFT finished it. No distortion of lower symmetry was looked for, except any that an order of spins or orbitals brings, so the crystal may be unstable against one.", "The values with spin–orbit coupling rest on a further run, with no atom moved. All the others leave it out.", "The hull is built from a list of measured and predicted phases of these elements, in the same method. Most of those were relaxed by a learned potential and then loosely by DFT, which in a few left the potential's cell as it was.", "In our tests the cohesive energies of 22 transition metals missed by 0.4 eV per atom on average, and a compound carries its elements' errors in proportion.", "The states at the Fermi level are averaged over about 0.1 eV.", "A label such as Sc1 counts that element's sites, in the structure's order.", "The formation energy is relative to hcp Sc (ferromagnetic in r²SCAN, unlike the real metal; the moments lower that metal by about 40 meV per Sc atom), fcc Ir and α-Ga."], "values": {"formation_energy_eV_per_atom": -0.784, "energy_above_hull_meV_per_atom": 71, "cohesive_energy_eV_per_atom": 4.73, "band_gap_eV": 0.0, "states_at_fermi_level_per_eV_per_atom": 0.41, "unenhanced_sommerfeld_coefficient_mJ_per_K2_per_mol_of_atoms": 0.96, "density_g_per_cm3": 7.92, "volume_Å3_per_atom": 17.16, "magnetic_order": "none", "formation_energy_with_spin_orbit_eV_per_atom": -0.781, "band_gap_with_spin_orbit_eV": 0.0, "states_at_fermi_level_with_spin_orbit_per_eV_per_atom": 0.41, "dimensions_of_bonding": 3, "is_polar": false, "nearest_neighbours_Å": {"Ir–Ga": 2.47, "Sc–Ir": 2.86, "Sc–Ga": 2.94}, "neighbours": {"Sc1": "8 Ga at 2.95 Å, 4 Ir at 2.99 Å and 2 Sc at 3.18 Å", "Sc2": "2 Ir at 2.86 Å, 10 Ga (4 at 2.94, 4 at 2.99 and 2 at 3.01 Å) and 2 Sc at 3.07 and 3.28 Å", "Ir": "5 Ga (2 at 2.47, 1 at 2.52 and 2 at 3.18 Å) and 6 Sc (2 at 2.86 and 4 at 2.99 Å)", "Ga1": "3 Ir (1 at 2.52 and 2 at 3.18 Å), 2 Ga at 2.52 Å and 6 Sc (4 at 2.95 and 2 at 3.01 Å)", "Ga2": "1 Ir at 2.47 Å, 4 Ga (1 at 2.49, 1 at 2.52 and 2 at 3.18 Å) and 6 Sc (2 at 2.94, 2 at 2.95 and 2 at 2.99 Å)"}, "lowest_mixture_of_other_formulas": [{"formula": "Sc3IrGa5", "space_group": "P-62m", "share_of_atoms": 0.667, "formation_energy_eV_per_atom": -0.812, "structure_is_by_analogy": true}, {"formula": "Sc6Ir5Ga7", "space_group": "P6_3/mcm", "share_of_atoms": 0.333, "formation_energy_eV_per_atom": -0.943, "structure_is_from": "OQMD"}], "energy_above_that_mixture_meV_per_atom": 71}, "structure": {"cell": {"a": 6.353, "b": 8.686, "c": 14.927}, "sites": [["Sc", "8f", 0.25, 0.25, 0.25], ["Sc", "8g", 0.2418, 0, 0], ["Ir", "8i", 0, 0, 0.162], ["Ga", "8i", 0, 0, 0.3305], ["Ga", "16m", 0, 0.2494, 0.4166]], "relaxed_in": "r²SCAN", "before_relaxation": {"source": "a calculated one from the Alexandria database", "space_group": "Fmmm", "cell": {"a": 6.33, "b": 8.784, "c": 15.078}, "sites": [["Sc", "8f", 0.25, 0.25, 0.25], ["Sc", "8g", 0.2426, 0, 0], ["Ir", "8i", 0, 0, 0.1621], ["Ga", "8i", 0, 0, 0.3305], ["Ga", "16m", 0, 0.2495, 0.4163]]}}, "notes_on_the_results": {"notes": ["Another structure of this formula, one from OQMD in space group P6_3/mmc, lies 46 meV per atom below the crystal. That structure has a formation energy of −0.831 eV per atom and 16.6 Å³ per atom, and is listed with 12 atoms in its primitive cell. On its own mesh of k-points, that structure's gap is zero in r²SCAN.", "No lower state came from starting with parallel or opposed spins."]}, "run_times": {"relaxation_and_ground_state": ["The learned potential PET-MAD, first guess at the structure, which DFT may not use (12 atoms): 7 s on 4 vCPUs (AMD EPYC).", "r²SCAN single point, 9 runs (12 atoms): from 9 s (192 k-points, light settings) to 46 s (189 k-points, spin-polarised, light settings) on 4 vCPUs (Intel Xeon), summing to 3.7 min.", "r²SCAN single point, 3 runs: from 10 s (12 atoms, 504 k-points) to 25 s (24 atoms, 96 k-points, spin-polarised, light settings) on 16 vCPUs (Intel Xeon), summing to 59 s.", "r²SCAN relaxation, 2 runs (12 atoms): 15 s (189 k-points, 5 steps) and 19 s (504 k-points, 4 steps) on 16 vCPUs (Intel Xeon).", "r²SCAN single point with band energies (12 atoms, 240 k-points, bands at 195 k-points): 18 s on 16 vCPUs (Intel Xeon).", "r²SCAN single point with density of states (12 atoms, 96 k-points, 768-point k-mesh for the density of states): 8 s on 16 vCPUs (Intel Xeon).", "r²SCAN+SOC single point with density of states (12 atoms, 96 k-points, 768-point k-mesh for the density of states): 26 s on 16 vCPUs (Intel Xeon).", "Together these used 54 vCPU-minutes."]}}